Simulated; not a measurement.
{"formula": "SrV2O5", "space_group": "Pmmn", "property": "surface energy and band edges", "of": {"face": "(0 2 1)", "termination": "O, with O at 0.78 Å and V at 1.37 Å beneath it as cut"}, "method": {"name": "r²SCAN+U (U = 1 eV on V) on a slab", "program": "dft", "known_error": "Magnets with a gap are untested, and on ten faces of other crystals ionisation energies were on average 0.8 eV too low in r²SCAN and 0.4 eV off in HSE06, and up to 1.7 and 1.1 too low. No slab in those tests had a U."}, "notes": ["The slab was started in the crystal's magnetic order, and no other was tried at the face.", "The band edges are the crystal's own, and leave out the face's states in the gap.", "The moments are sizes, for each element's outermost atoms, however deep those lie. Each is within a sphere whose radius is about 0.4 of its atom's shortest bond, so a change in that bond at the face changes the value by that alone.", "The cut isn't flat, but goes round some atoms.", "The cut breaks 10.6 Sr–O (2.61 to 2.68 Å) and 3.5 V–O (1.91 Å) bonds per nm², for the two new faces together.", "The slab is bare and stoichiometric. A learned potential (PET-OMat) chose its cut and starting positions, from which r²SCAN+U relaxed it, with its middle held. A reconstruction may have been missed.", "The remaining notes are on the crystal's structure and ground state.", "r²SCAN+U can choose the wrong magnetic order, or give one to a crystal that really has none.", "A U can give moments to a compound with one d electron that really has none, as it does the metal SrVO₃, and VO₂, whose ions really pair."], "caution": "Some of these results are doubtful; see the notes after them.", "structure": {"origin_choice": 2, "cell": {"a": 3.706, "b": 11.216, "c": 5.135}, "sites": [["Sr", "2a", 0.25, 0.25, 0.1325], ["V", "4e", 0.25, 0.5954, 0.3932], ["O", "2b", 0.25, 0.75, 0.5469], ["O", "4e", 0.25, 0.0738, 0.4841], ["O", "4e", 0.25, 0.617, 0.0757]], "relaxed_in": "r²SCAN+U (U = 1 eV on V)", "starting_structure": "a calculated one from the Open Quantum Materials Database", "slab": {"atoms": 80, "thickness_A": 18.9, "surface_cell": {"a": 3.71, "b": 15.21, "gamma": 90.0}}}, "values": {"surface_energy_J_per_m2": 0.86, "ionisation_energy_eV": 5.67, "electron_affinity_eV": 3.98, "gap_at_face_eV": 0.66, "filled_surface_states_above_valence_top_eV": 0.76, "empty_surface_states_below_conduction_bottom_eV": 0.27, "tensile_surface_stress_averaged_over_directions_N_per_m": 0.4, "outer_atoms_move_out_from_slab_middle_A": {"O": -0.16}, "moment_within_spheres_of_topmost_atoms_μB": {"V": 0.01}, "their_moment_within_spheres_in_the_crystal_μB": {"V": 0.71}}, "ground_state": {"method": "r²SCAN+U", "program": "dft", "energy_above_hull_meV_per_atom": 0, "magnetic_order": "antiferromagnetic"}, "notes_on_the_results": {"notes": ["A calculation of the band edges in HSE06 failed.", "In the slab's middle, the orbitals that have a U started from the crystal's own filling. Near its faces they went on from a thinner slab's, which had started from that too. The free atoms were slightly shaken. Some or all of the outer V ions ended in another filling than the crystal's. The outer ions' other fillings weren't searched, and one may lie lower."]}, "run_times": {"this_property": ["The learned potential PET-OMat, first guess at the structure, which DFT may not use (16 atoms): 20 s on 4 vCPUs (AMD EPYC).", "The learned potential PET-OMat, screening and relaxations of candidate slabs, 4 runs (at most 96 atoms): from 32 s (1 face) to 6.0 min (12 faces) on 16 vCPUs, summing to 12 min.", "r²SCAN+U relaxation in a fixed cell, 9 runs (spin-polarised): from 24 s (16 atoms, 72 k-points, 6 steps) to 5.2 min (80 atoms, 12 k-points, cell with vacuum, 8 steps) on 16 vCPUs (AMD EPYC), summing to 13 min.", "r²SCAN+U single point (16 atoms, 84 k-points, spin-polarised): 10 s on 16 vCPUs (AMD EPYC).", "r²SCAN+U single point (16 atoms, 144 k-points, spin-polarised): 26 s on 4 vCPUs (AMD EPYC).", "r²SCAN+U relaxation in a fixed cell (16 atoms, 84 k-points, spin-polarised, 6 steps): 60 s on 4 vCPUs (AMD EPYC 9R45).", "r²SCAN+U single point, 8 runs (spin-polarised, cell with vacuum): from 12 s (16 atoms, 24 k-points) to 2.7 min (80 atoms, 16 k-points) on 16 vCPUs (AMD EPYC), summing to 7.1 min.", "r²SCAN+U single point, 3 runs (16 atoms, spin-polarised): from 16 s (60 k-points) to 26 s (12 k-points, cell with vacuum) on 4 vCPUs (AMD EPYC), summing to 60 s.", "r²SCAN+U single point with band energies, 3 runs (spin-polarised, cell with vacuum): from 79 s (32 atoms, 24 k-points, bands at 46 k-points) to 5.2 min (80 atoms, 16 k-points, bands at 26 k-points) on 16 vCPUs (AMD EPYC), summing to 8.0 min.", "r²SCAN+U single point with band energies (16 atoms, 32 k-points, bands at 1 k-point, spin-polarised): 16 s on 4 vCPUs (AMD EPYC).", "HSE06 single point with band energies (16 atoms, 32 k-points, bands at 5 k-points, spin-polarised): 28 s on 16 vCPUs (AMD EPYC).", "HSE06 single point, unfinished (48 atoms, 10 k-points, spin-polarised, cell with vacuum): 5.0 h on 16 vCPUs (AMD EPYC).", "HSE06 single point, 2 runs (spin-polarised, cell with vacuum): 9.3 min (16 atoms, 12 k-points) and 29 min (32 atoms, 8 k-points) on 16 vCPUs (AMD EPYC).", "Together these used 102 vCPU-hours.", "These runs were for 3 cuts of its faces together."]}}